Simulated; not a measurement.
{"material": "amorphous SiO₂/largely crystalline HfO₂ with an oxide layer of 75% Rb and 25% Ge", "family": "dipole layers between amorphous silica and largely crystalline hafnia", "design": {"dopant": "Rb", "codopant": "Ge", "share": 25}, "added_cations_1e14_per_cm2": {"Ge": 1.81, "Rb": 5.44}, "method": "Learned potentials made this structure. NEP89 quenched the two films, and PET-MAD relaxed them, and then, with every mass set to 25 u, melted the middle of the stack at 5000 K, held it at 3200 K for 4.5 ps, cooled it to 1400 K in 9 ps and then to 100 K, and relaxed it. r²SCAN at 500 eV (PAW, Γ point, dipole correction) then relaxed it for up to 12 steps, towards 0.12 eV/Å. Atoms tagged 0 stayed where the potentials put them, and those tagged 2 moved as one body. The undoped stacks' and crystalline oxides' values were calculated beforehand in the DFT code, with the same PAW files. A threshold shift is the vacuum step of a blank, which is the same stack with a layer of HfO₂, less this stack's.", "check_against_measurements": "This method missed its check: for six elements, differences between mean shifts were 0.32 V off, where 0.25 was allowed and predicting no change gives 0.44. That supports a large change's direction, and not its size. The other quantities are unchecked. No measured shift was compared for Ge. No measured shift was compared for Rb.", "limits": "There is no silicon channel, gate metal or fixed charge, and the layer was put at the interface by hand. The potentials have no explicit long-range electrostatics. PET-MAD's energies favour large dipoles more than r²SCAN's do, so it probably exaggerates differences between layers. The slab's free faces can set its gap. The melt's height is fixed by an assumed volume for each oxide, which the added thickness mostly repeats.", "note": "This is one small glass. Its step scatters from glass to glass by 0.6 to 1.2 V, depending on the layer, so only the mean of many is a prediction. A state's shares are as the DFT code divides it among the atoms, and another division would give other shares.", "zero_of_the_shifts": "The blank only adds HfO₂ to HfO₂, which should shift nothing, yet its vacuum step lies 0.26 ± 0.05 V from that of the stack with no layer, for an unknown cause. So the zero of these shifts is unsure by about that much, and those from the blank were mostly more negative than the measured ones.", "threshold_shift_of_all_cells_V": {"mean": -1.638, "standard_error": 0.102, "cells": 123, "mean_from_the_stack_with_no_layer": -1.373}, "left_out_of_the_mean_because": "the gap was under 0.2 eV", "r2SCAN": {"vacuum_step_hafnia_less_silica_eV": -0.137, "slab_gap_eV": 0.012, "highest_filled_state_shares": {"O": 0.82, "Si": 0.01, "Hf": 0.03, "Rb": 0.01, "Ge": 0.13}, "lowest_empty_state_shares": {"O": 0.66, "Si": 0.02, "Hf": 0.02, "Rb": 0.02, "Ge": 0.29}, "threshold_shift_V": -1.685, "largest_force_left_eV_per_angstrom": 0.1, "dopants": {"Ge": {"effective_coordination_number": 3.43, "oxygen_bond_angstrom": 1.782, "share_of_its_oxygens_on_Si": 0.43, "share_of_its_oxygens_on_Hf": 0.57}, "Rb": {"effective_coordination_number": 4.7, "oxygen_bond_angstrom": 2.862, "share_of_its_oxygens_on_Si": 0.35, "share_of_its_oxygens_on_Hf": 0.7}}, "Si_O_Si_bridges": 45, "oxygens_on_one_Si": 6, "O_O_bonds": 0}, "structure_from_the_learned_potentials": {"cell_angstrom": [10.5, 10.5, 29.0], "elements": "O O Si O O O O O O Si Si Si Si O O Si O Si O O O Si Si O O Si O O Si O O O O Si O Si Si O O Si O O O O O O O O Si O O O Si O O O O Si Si Si Si O Si Si O O O O O Si O O Hf O O Hf O Hf Hf O O O Hf Hf O O Hf O Hf O Hf O O O Hf O Hf O O O O O Hf O O O O O O O O O O O O O O O O Hf O O Hf Hf O O O Hf O O Hf Hf O O O Hf O O Hf Hf O Hf Hf Hf Rb O O O Ge Rb O Rb Ge Rb Rb O O O Rb", "tags": "110010010100100011101110111010101001111001101001011001010110000100111010212121212121211122222212111112212222111211112111111211222211222212212122111111111111111", "positions_angstrom": [[0.348, 1.275, 12.651], [4.232, 8.872, 9.661], [0.344, 5.976, 6.044], [9.718, 9.804, 5.232], [4.445, 3.139, 10.581], [4.152, 6.838, 7.73], [7.251, 0.693, 5.116], [9.016, 2.919, 11.726], [0.529, 8.757, 7.351], [6.821, 10.256, 11.21], [0.458, 9.596, 8.723], [3.5, 6.407, 6.304], [6.088, 5.804, 11.335], [6.832, 5.11, 6.594], [0.654, 3.058, 7.775], [5.507, 4.121, 6.462], [6.837, 10.208, 9.599], [9.45, 8.861, 11.161], [8.134, 5.694, 8.992], [6.113, 8.684, 7.736], [2.407, 10.428, 11.485], [5.483, 3.805, 9.534], [8.864, 5.823, 10.446], [4.323, 5.068, 5.847], [0.172, 9.185, 12.179], [2.899, 9.106, 10.606], [5.166, 4.956, 12.365], [5.189, 3.599, 7.97], [0.169, 2.068, 9.019], [5.562, 2.706, 5.59], [7.668, 5.423, 11.497], [8.28, 10.356, 7.32], [9.08, 1.873, 9.402], [6.818, 10.139, 8.003], [4.544, 0.043, 5.2], [1.206, 10.401, 12.622], [3.872, 3.94, 11.936], [5.926, 7.373, 11.582], [9.666, 9.495, 9.687], [5.759, 1.071, 5.754], [3.595, 9.379, 7.351], [4.822, 8.052, 13.977], [6.975, 3.237, 9.817], [9.48, 6.137, 6.973], [2.675, 4.878, 11.294], [8.721, 3.647, 7.324], [3.735, 7.748, 5.342], [1.655, 8.886, 9.598], [0.486, 8.895, 5.717], [7.133, 1.311, 11.486], [9.272, 7.308, 10.904], [1.92, 6.02, 6.521], [4.563, 8.34, 8.155], [10.276, 5.035, 10.505], [1.916, 9.595, 5.272], [5.557, 5.401, 9.853], [0.292, 7.362, 5.147], [4.889, 8.304, 12.445], [8.038, 2.322, 10.584], [8.717, 0.44, 5.848], [3.476, 9.358, 5.722], [0.119, 4.393, 5.565], [10.071, 3.192, 6.559], [0.121, 2.676, 11.873], [9.642, 1.796, 5.847], [0.574, 0.648, 8.347], [3.342, 8.116, 11.825], [1.665, 10.144, 14.133], [3.552, 3.124, 13.231], [8.234, 5.179, 7.461], [8.09, 9.438, 11.816], [5.866, 0.78, 7.35], [6.694, 5.844, 22.357], [0.37, 8.544, 16.572], [4.945, 6.957, 22.066], [6.692, 7.02, 18.354], [6.693, 4.47, 23.829], [4.969, 4.369, 19.396], [1.446, 3.18, 23.457], [3.07, 8.349, 20.128], [3.196, 4.471, 23.828], [6.227, 8.05, 16.444], [8.445, 8.43, 23.453], [1.523, 9.439, 19.898], [1.448, 9.685, 21.87], [2.853, 1.358, 16.541], [8.447, 4.58, 19.611], [10.147, 0.343, 20.228], [3.194, 5.844, 22.354], [3.194, 9.72, 23.829], [10.195, 0.597, 22.353], [10.195, 4.473, 23.83], [3.195, 2.03, 23.884], [6.695, 7.28, 23.882], [1.601, 4.691, 19.417], [1.446, 4.434, 21.873], [10.128, 7.275, 17.936], [9.367, 3.255, 18.42], [1.462, 0.111, 18.281], [6.921, 3.27, 19.396], [3.24, 9.078, 16.258], [8.443, 4.435, 21.874], [8.445, 3.18, 23.456], [5.65, 5.322, 17.831], [10.195, 2.032, 23.881], [3.194, 7.279, 23.879], [4.945, 1.708, 22.066], [10.195, 7.283, 23.881], [8.372, 0.544, 18.323], [10.232, 5.423, 20.239], [6.664, 8.335, 19.963], [8.443, 9.684, 21.869], [6.661, 0.313, 20.236], [8.328, 8.368, 18.072], [6.699, 5.714, 20.167], [4.71, 7.801, 18.419], [8.444, 6.959, 22.065], [3.201, 0.418, 20.198], [5.08, 10.333, 18.015], [6.517, 1.554, 18.363], [3.282, 5.432, 20.243], [6.603, 1.907, 16.504], [10.206, 1.489, 18.412], [6.694, 0.594, 22.356], [0.647, 3.89, 12.79], [3.156, 3.879, 18.247], [10.194, 9.723, 23.822], [1.446, 8.43, 23.453], [4.944, 9.682, 21.872], [1.446, 1.711, 22.066], [8.343, 9.571, 19.728], [2.98, 1.79, 18.474], [4.946, 4.432, 21.871], [6.696, 2.03, 23.882], [6.696, 9.721, 23.828], [4.945, 8.428, 23.455], [1.267, 2.624, 19.244], [8.445, 1.711, 22.065], [3.194, 0.594, 22.357], [1.525, 10.304, 16.196], [1.444, 6.96, 22.064], [4.827, 9.313, 19.856], [10.194, 5.845, 22.357], [4.946, 3.179, 23.455], [8.559, 3.534, 15.804], [0.862, 2.466, 10.419], [10.378, 8.284, 19.622], [10.5, 1.184, 16.432], [1.052, 5.443, 11.845], [1.838, 3.521, 15.33], [4.771, 2.309, 19.141], [8.228, 9.914, 15.64], [4.77, 8.835, 16.972], [4.724, 0.959, 14.409], [5.329, 5.569, 15.127], [8.486, 5.877, 18.01], [1.004, 5.815, 17.88], [5.48, 9.818, 11.999], [2.138, 7.392, 14.4]]}, "structure_after_r2SCAN": {"cell_angstrom": [10.5, 10.5, 29.0], "elements": "O O Si O O O O O O Si Si Si Si O O Si O Si O O O Si Si O O Si O O Si O O O O Si O Si Si O O Si O O O O O O O O Si O O O Si O O O O Si Si Si Si O Si Si O O O O O Si O O Hf O O Hf O Hf Hf O O O Hf Hf O O Hf O Hf O Hf O O O Hf O Hf O O O O O Hf O O O O O O O O O O O O O O O O Hf O O Hf Hf O O O Hf O O Hf Hf O O O Hf O O Hf Hf O Hf Hf Hf Rb O O O Ge Rb O Rb Ge Rb Rb O O O Rb", "tags": "110010010100100011101110111010101001111001101001011001010110000100111010212121212121211122222212111112212222111211112111111211222211222212212122111111111111111", "positions_angstrom": [[0.46, 1.26, 12.69], [4.247, 8.892, 9.648], [0.344, 5.976, 6.044], [9.718, 9.804, 5.232], [4.468, 3.146, 10.572], [4.152, 6.838, 7.73], [7.251, 0.693, 5.116], [9.076, 2.891, 11.746], [0.529, 8.757, 7.351], [6.852, 10.248, 11.207], [0.458, 9.596, 8.723], [3.5, 6.407, 6.304], [6.129, 5.825, 11.277], [6.832, 5.11, 6.594], [0.654, 3.058, 7.775], [5.507, 4.121, 6.462], [6.852, 10.233, 9.599], [9.487, 8.863, 11.156], [8.156, 5.716, 8.99], [6.113, 8.684, 7.736], [2.446, 10.461, 11.399], [5.52, 3.789, 9.522], [8.885, 5.847, 10.432], [4.323, 5.068, 5.847], [0.215, 9.209, 12.153], [2.92, 9.109, 10.578], [5.206, 4.992, 12.318], [5.189, 3.599, 7.97], [0.189, 2.066, 9.017], [5.562, 2.706, 5.59], [7.707, 5.44, 11.489], [8.28, 10.356, 7.32], [9.108, 1.87, 9.417], [6.818, 10.139, 8.003], [4.544, 0.043, 5.2], [1.307, 10.373, 12.586], [3.931, 3.973, 11.91], [5.948, 7.401, 11.418], [9.658, 9.478, 9.672], [5.759, 1.071, 5.754], [3.595, 9.379, 7.351], [4.978, 7.882, 13.878], [7.006, 3.216, 9.832], [9.48, 6.137, 6.973], [2.742, 4.928, 11.212], [8.721, 3.647, 7.324], [3.735, 7.748, 5.342], [1.65, 8.866, 9.599], [0.486, 8.895, 5.717], [7.185, 1.296, 11.517], [9.372, 7.289, 10.945], [1.92, 6.02, 6.521], [4.563, 8.34, 8.155], [10.298, 5.025, 10.434], [1.916, 9.595, 5.272], [5.608, 5.383, 9.809], [0.292, 7.362, 5.147], [4.948, 8.275, 12.38], [8.075, 2.312, 10.604], [8.717, 0.44, 5.848], [3.476, 9.358, 5.722], [0.119, 4.393, 5.565], [10.071, 3.192, 6.559], [0.176, 2.624, 11.886], [9.642, 1.796, 5.847], [0.574, 0.648, 8.347], [3.37, 8.129, 11.809], [1.891, 10.013, 14.016], [3.569, 3.19, 13.208], [8.234, 5.179, 7.461], [8.113, 9.41, 11.8], [5.866, 0.78, 7.35], [7.198, 5.657, 22.165], [0.828, 8.36, 16.474], [5.449, 6.77, 21.874], [7.184, 6.832, 18.194], [7.197, 4.284, 23.637], [5.462, 4.187, 19.252], [1.95, 2.993, 23.265], [3.568, 8.158, 19.882], [3.7, 4.284, 23.636], [6.657, 7.874, 16.218], [8.949, 8.244, 23.261], [1.995, 9.257, 19.716], [1.952, 9.499, 21.678], [3.287, 1.214, 16.365], [8.942, 4.395, 19.461], [10.641, 0.155, 20.038], [3.698, 5.657, 22.162], [3.698, 9.534, 23.637], [10.699, 0.41, 22.161], [10.699, 4.287, 23.638], [3.699, 1.843, 23.692], [7.199, 7.093, 23.69], [2.097, 4.516, 19.25], [1.95, 4.248, 21.681], [10.6, 7.052, 17.81], [9.827, 3.074, 18.258], [1.937, -0.038, 18.126], [7.402, 3.089, 19.258], [3.656, 8.92, 16.115], [8.947, 4.248, 21.682], [8.949, 2.993, 23.264], [6.136, 5.131, 17.67], [10.699, 1.845, 23.689], [3.698, 7.093, 23.687], [5.449, 1.522, 21.874], [10.699, 7.096, 23.689], [8.849, 0.354, 18.147], [10.734, 5.28, 20.015], [7.146, 8.155, 19.777], [8.947, 9.498, 21.677], [7.135, 0.126, 20.031], [8.806, 8.166, 17.892], [7.2, 5.549, 19.967], [5.196, 7.643, 18.209], [8.948, 6.773, 21.873], [3.708, 0.215, 19.996], [5.572, 10.172, 17.804], [7.008, 1.377, 18.232], [3.784, 5.279, 20.044], [7.06, 1.754, 16.346], [10.668, 1.316, 18.254], [7.198, 0.408, 22.164], [0.714, 3.886, 12.751], [3.659, 3.695, 18.073], [10.698, 9.536, 23.63], [1.95, 8.244, 23.261], [5.448, 9.495, 21.68], [1.95, 1.525, 21.874], [8.844, 9.374, 19.546], [3.455, 1.61, 18.304], [5.45, 4.246, 21.679], [7.2, 1.843, 23.69], [7.2, 9.534, 23.636], [5.449, 8.241, 23.263], [1.746, 2.468, 19.046], [8.949, 1.524, 21.873], [3.698, 0.408, 22.165], [1.957, 10.142, 16.072], [1.948, 6.773, 21.872], [5.33, 9.157, 19.667], [10.698, 5.659, 22.165], [5.45, 2.992, 23.263], [8.858, 3.581, 15.723], [0.897, 2.468, 10.418], [10.857, 8.102, 19.462], [10.944, 1.024, 16.284], [1.091, 5.319, 11.696], [2.011, 3.423, 15.452], [5.255, 2.132, 18.968], [8.706, 9.762, 15.492], [5.222, 8.696, 16.761], [5.104, 1.114, 14.296], [5.424, 5.427, 15.107], [8.957, 5.671, 17.83], [1.497, 5.596, 17.659], [5.51, 9.811, 11.993], [2.377, 7.17, 14.391]]}, "run_times": ["melt and quench of 2 cells with the learned potential PET-MAD, 64 runs (159 atoms): 2,054 to 6,371 s each on 4 vCPUs (AMD EPYC, Intel Xeon).", "r²SCAN relaxation, 125 runs (159 atoms): 105 to 773 s each on 16 vCPUs (AMD EPYC, Intel Xeon).", "HSE06 single point, 4 runs (159 atoms): 440 to 1,208 s each on 16 vCPUs (AMD EPYC, Intel Xeon)."]}